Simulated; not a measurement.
{"formula": "Y3Au7Ga4", "space_group": "C2/m", "property": "orbital make-up of the electronic states", "method": {"name": "r²SCAN, with Löwdin's projections of the states", "program": "our DFT code", "known_error": "In our tests on 61 crystals, our DFT code and VASP agreed within 0.05 eV on a centre and 1 point on a share nine times in ten, but another choice of orbitals often changes a share by 10 to 60% of itself, and typically moves a centre by 0.1 eV, or by 0.3 for an early metal's d and 0.7 for a metal's p."}, "notes": ["Our DFT code projects the states on free atoms' orbitals, made orthogonal by Löwdin's method, and our own script averages over energy, so counts and shares are approximate.", "A shell's centre is the mean energy of the middle 80% of its filled states, over all its element's atoms, and its marks are the means around their 10% and 90% points. Its count includes its share of the bonds, so a formally empty shell has one too.", "Energies are from the Fermi level, and states are counted down to −12 eV, or −17 for Y 4d, Ga 4s and Ga 4p. A shell may have gaps between its marks, so its centre is a mean and needn't be a level. Weight in a distant band can pull a mark far out, and the centre too.", "Densities of states are of both spins, and are converged to about 5%, except beside narrow peaks and in dips. Those at the Fermi level are averaged over about 0.1 eV, so beside a steep edge they take in its tail.", "The rest of the states lies in shells that aren't named, such as most elements' outer s, or in no orbital, as between the atoms. Most metals' empty p shells aren't projected on, so their neighbours' counts and shares take in part of that weight.", "The d shell of Y is wide enough to take in part of the neighbours' states, so its weight in the filled states and at the Fermi level can be too high.", "These states are calculated without spin–orbit coupling, which would split Au 5d."], "structure": {"cell": {"a": 16.202, "b": 4.34, "c": 9.359, "beta": 124.33}, "sites": [["Y", "2a", 0, 0, 0], ["Y", "4i", 0.3184, 0, 0.3247], ["Au", "2c", 0, 0, 0.5], ["Au", "4i", 0.1407, 0, 0.4021], ["Au", "4i", 0.3146, 0, 0.9548], ["Au", "4i", 0.4997, 0, 0.7309], ["Ga", "4i", 0.1246, 0, 0.8413], ["Ga", "4i", 0.324, 0, 0.6947]], "relaxed_in": "r²SCAN", "starting_structure": "a calculated one from the Alexandria database"}, "values": {"filled_shells": {"Y 4d": {"electrons_per_atom": 2.1, "centre_eV": -2.82, "lower_mark_eV": -7.2, "upper_mark_eV": -0.3}, "Au 5d": {"electrons_per_atom": 9.6, "centre_eV": -5.12, "lower_mark_eV": -6.4, "upper_mark_eV": -3.5}, "Ga 4s": {"electrons_per_atom": 1.3, "centre_eV": -6.99, "lower_mark_eV": -9.4, "upper_mark_eV": -1.9}, "Ga 4p": {"electrons_per_atom": 2.6, "centre_eV": -3.36, "lower_mark_eV": -6.9, "upper_mark_eV": -0.5}}, "states_at_the_fermi_level_per_eV_per_atom": 0.42, "mean_states_per_eV_per_atom_in_ranges_from_the_fermi_level": {"−1.5 to 0 eV": 0.42, "−0.3 to 0 eV": 0.47, "0 to 0.3 eV": 0.46, "0 to 1.5 eV": 0.39}, "shares_at_the_fermi_level_percent": {"Y 4d": 36, "Ga 4p": 34, "Au 5d": 12, "Ga 4s": 3, "the rest": 15}, "states_at_the_fermi_level_per_eV_per_atom_of_its_element": {"Y 4d": 0.71, "Au 5d": 0.1, "Ga 4s": 0.045, "Ga 4p": 0.5}}, "ground_state": {"method": "r²SCAN", "program": "our DFT code", "energy_above_hull_meV_per_atom": 14, "magnetic_order": "none"}, "notes_on_the_results": {"notes": ["Within 1.5 eV of the Fermi level the density of states, per eV and atom and averaged over about 0.1 eV, is highest (0.49) at +0.30 eV. Within 1.5 eV of the Fermi level it is lowest (0.26) at +1.20 eV."]}, "run_times": {"this_property": ["Our DFT code, r²SCAN single point with density of states (14 atoms, 9×9×9 k-mesh, 17×17×17 k-mesh for the density of states): 4.2 min on 16 vCPUs (AMD EPYC)."]}}